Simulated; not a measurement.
{"subject": "GaN with Cr on 1.39% of the Ga sites (6.1×10²⁰ cm⁻³)", "series": ["Dopants on 1.39% of the Ga sites of GaN (6.1×10²⁰ cm⁻³)", "Cr on Ga in GaN"], "host": {"name": "GaN", "space_group": "P6_3mc", "conventional_vectors_ang": {"a": [1.592, 2.757, 0.0], "b": [1.592, -2.757, 0.0], "c": [0.0, 0.0, -5.184]}, "about": "Its lattice was relaxed beforehand in our DFT code, with r²SCAN.", "conduction_edge_at": "Γ", "valence_edge_at": "Γ"}, "cell": {"about": "One neutral dopant in a periodic cell with the undoped lattice, so the dopants form an ordered array, all of them substitutional, with no pairs, clusters or compensating defects. It doesn't show whether so much can be dissolved, or how much of it would be active in a real sample. In particular, one neutral dopant can't form a negative DX centre by taking another's electron.", "formula": "Ga71N72Cr", "nearest_dopants_apart_ang": 11.0, "vectors_ang": [[0.0, 11.029, 0.0], [-9.552, 5.515, 0.0], [0.0, 0.0, 15.553]]}, "structure": {"method": "r²SCAN in VASP 6.6.1 (our patched build), on a k-mesh of 3×3×3, through Γ, with our own optimiser. PBEsol first relaxed 7 starts with no symmetry in a cell of 72 atoms: the dopant on its site, with its neighbours moved out or in, with a bond broken in either of two ways, and shaken. r²SCAN then relaxed the lowest few there, each with the symmetry that it nearly had, and the best once more with no symmetry and a bond stretched. That search was repeated in a cell of 32 atoms, where free electrons cost more, and its best form, if new, was tried too. The lowest, and up to five others that might be lower at this concentration, were then relaxed in this cell. A form with less symmetry is taken only if it's lower by about 0.03 eV. In r²SCAN, a dopant whose valence differs from the replaced atom's began with a moment, and unless one is given lost it, or was lower without it. A hybrid's own relaxation, which wasn't run, might trap a carrier that this leaves free.", "known_error": "The search can miss a lower form for a dopant with two or more spare electrons. ", "site": "Ga site, beside 4 N", "point_group": "m", "keeps_the_site's_symmetry": false, "dopant's_move_ang": 0.06, "bonds_ang": ["N 1.957", "N 1.957", "N 1.968", "N 1.992"], "moment_bohr_magnetons": 3.0, "the_replaced_atom's_bonds_ang": ["N 1.946", "N 1.946", "N 1.946", "N 1.954"], "atoms_near_the_dopant_ang": ["Cr 0.000 0.000 0.000", "N -1.589 -0.983 -0.579", "N 1.589 -0.983 -0.579", "N 0.000 -0.035 1.967", "N 0.000 1.900 -0.599", "Ga 0.000 1.837 -2.544", "Ga -1.595 -0.956 -2.540", "Ga 1.594 -0.956 -2.540", "N 0.000 -0.021 -3.160", "Ga 3.178 -0.033 0.051", "Ga -3.178 -0.033 0.051", "Ga -1.601 2.752 0.052", "Ga 1.601 2.752 0.052", "Ga 0.000 1.806 2.627", "Ga -1.587 -0.957 2.628", "Ga 1.587 -0.957 2.628", "Ga -1.590 -2.808 0.054", "Ga 1.590 -2.808 0.054", "N 3.180 1.808 -0.589", "N -3.180 1.808 -0.589", "N -1.595 2.730 2.004", "N 1.595 2.730 2.004", "N 3.183 -0.034 2.002", "N -3.183 -0.034 2.002", "N 0.000 -3.718 -0.591", "N -1.593 -2.799 2.005", "N 1.593 -2.799 2.005"], "other_forms": [{"energy_over_it_eV": 0.19, "site": "Ga site, beside 4 N", "point_group": "3m", "keeps_the_site's_symmetry": true, "dopant's_move_ang": 0.03, "bonds_ang": ["N 1.954", "N 1.971", "N 1.971", "N 1.971"], "moment_bohr_magnetons": 3.0}], "notes": ["Another site or form lies close, and the other methods might prefer it."]}, "lattice_strain": {"method": "r²SCAN in VASP 6.6.1 (our patched build): the doped cell's stress, less the undoped cell's and corrected for the plane waves' cutoff and the forces left on its atoms, over the host's stiffness. This is the strain that would free the cell, to first order, averaged over the dopant's orientations. It includes the free carriers' own effect. The bands below are at the undoped lattice, and the gap's further change is the undoped host's under this strain, in r²SCAN.", "known_error": "Against measured lattices, for 17 dopants in Si, Ge, diamond, GaAs, GaSb and two oxides, the median error in the strain over the dopants' density was 0.25 Å³, or 9%, with every sign right, which passed our check. In those oxides, Nb's in SrTiO₃ was 1% too large, and Sn's in In₂O₃ 37% too small. It has no layered host.", "mean_linear_strain_percent": 0.024, "by_axis_percent": {"across c": 0.062, "along c": -0.05}, "linear_strain_over_the_dopants'_density_ang3": 0.4, "gap's_further_change_eV": -0.001}, "bands": {"method": "Each method is a self-consistent run in VASP 6.6.1 (our patched build) on the structure above, with a Gaussian smearing of 0.08 eV and no spin–orbit coupling. Our own script unfolds its orbitals by projecting them on the host's Bloch states. A doped cell's band edge is where most of the weight of the host's edge state has gone, so the dopant's own states may lie in the gap beyond it. Where the dopant splits degenerate states, an edge or valley is the mean of those that fold onto one k-point of the cell. Changes are from the same cell with no dopant, and an edge's own shift is against the mean potential at the cores of the host's atoms beyond the dopant's neighbours. A share on an atom is that of the weight within all the atoms' spheres. Carriers count as free where over half of their orbital (or 35%, if that gives a whole number of them) lies on the host's few states nearest the edge, or nearly all on its nearest dozen, and the edge itself holds some. Two filled orbitals that share one such state evenly count as one. The plane waves reach 430 eV, with the PAW files Cr_sv_GW, Ga_d_GW and N_GW. The structure and its strain were calculated with Cr_pv. The array folds host states near the conduction edge onto each other, and the dopant's self-consistent potential mixes them. The scattering potential is the root-mean-square matrix element between those that first become nearly level, about 0.65 eV from the edge and 0.40 Å⁻¹ apart, times the cell's volume. Where a second band is nearly level at the same wavevector, the mean includes the element with it too, which may be zero by symmetry. In the Born approximation the rate of scattering between them goes as its square. It isn't a mobility, and says nothing of scattering between other states. It's left out where the dopant mixes them strongly with further levels. Levels are from the doped cell's valence edge, and their ranges are over the k-points that were run. The dopant's own are the states with over a quarter of their weight on it, within the energies that were looked at.", "known_error": "Which of a dopant's carriers are bound, and its own levels, weren't checked against measurements, and one dopant in a cell can't be a mixture of charge states. Mo on 6.25% of In₂O₃'s In sites has no free electrons here in HSE06, though measured Mo-doped films have 2 to 5×10²⁰ cm⁻³. In our tests on F in ZnO and Al in Si, a cutoff of 620 eV with finer grids moved the meta-GGAs' change of gap, Fermi level and mass by at most 1%. For Al in 54 atoms of Si, a finer k-mesh moved HSE06's by 3%, 1% and under 1%. The array's shape matters. For 147 dopants in two shapes of cell, scaled to one concentration, r²SCAN's change of gap differed by a median of 0.012 eV (28% of it), and for one in ten by over 0.04 eV, or more than its own size. ", "r²SCAN, a meta-GGA": {"k_mesh": "3×3×3, through Γ", "spin": "It was started with a moment, and the array's moments are all parallel. An edge's level is the two spins' mean.", "outcome": "It gives no free carriers.", "moment_bohr_magnetons": {"cell": 3.0, "in_the_dopant's_sphere": 2.55, "in_its_neighbours'": -0.03}, "undoped_gap_eV": 2.326, "gap_change_eV": 0.07, "conduction_edge": {"shift_eV": 0.024, "weight_kept_percent": 99, "on_the_dopant_percent": 0.3, "minority_spin_over_majority_eV": 0.009}, "valence_edge": {"shift_eV": -0.046, "weight_kept_percent": 94, "on_the_dopant_percent": 0.7, "minority_spin_over_majority_eV": 0.022}, "gap_between_the_cell's_filled_and_empty_bands_at_the_k_points_run_eV": 0.569, "conduction_band_at_the_level_that_one_electron_for_each_dopant_would_reach": {"slope_over_the_undoped_band's": 0.96, "with_only_the_seven_nearest_put_down_to_the_array": 0.96, "with_the_array's_own_slowing": 0.96, "weight_kept_percent": 95, "on_the_dopant_percent": 3.4, "mostly_in_its_shell": "d", "on_the_replaced_atom_when_undoped_percent": 0.5}, "impurity_bands_in_the_gap": [{"spin": "majority", "mean_eV": 0.45, "range_eV": [0.41, 0.5], "filled_percent": 100, "on_the_dopant_percent": 68, "on_its_neighbours_percent": 13, "can_hold_electrons": 2}, {"spin": "majority", "mean_eV": 1.79, "range_eV": [1.77, 1.82], "filled_percent": 100, "on_the_dopant_percent": 65, "on_its_neighbours_percent": 20, "can_hold_electrons": 1}], "dopant's_own_levels": [{"shell": "d", "lies": "in the gap", "spin": "majority", "mean_eV": 0.46, "range_eV": [0.41, 0.5], "filled_percent": 100, "on_the_dopant_percent": 68}, {"shell": "d", "lies": "in the gap", "spin": "majority", "mean_eV": 1.79, "range_eV": [1.77, 1.82], "filled_percent": 100, "on_the_dopant_percent": 65}, {"shell": "d", "lies": "in the conduction band", "spin": "majority", "mean_eV": 2.78, "range_eV": [2.66, 2.88], "filled_percent": 0, "on_the_dopant_percent": 70}, {"shell": "d", "lies": "in the conduction band", "spin": "minority", "mean_eV": 4.1, "range_eV": [3.74, 4.67], "filled_percent": 0, "on_the_dopant_percent": 64}], "energies_looked_at_eV": [-1.2, 5.9], "notes": ["The cell's own gap is narrower than that between these edges, since other states lie between them."]}, "TASK, a meta-GGA made for band gaps": {"k_mesh": "3×3×3, through Γ", "spin": "It was started with a moment, and the array's moments are all parallel. An edge's level is the two spins' mean.", "outcome": "It gives no free carriers.", "moment_bohr_magnetons": {"cell": 3.0, "in_the_dopant's_sphere": 2.75, "in_its_neighbours'": -0.2}, "undoped_gap_eV": 2.982, "gap_change_eV": 0.071, "conduction_edge": {"shift_eV": 0.024, "weight_kept_percent": 99, "on_the_dopant_percent": 0.3, "minority_spin_over_majority_eV": 0.012}, "valence_edge": {"shift_eV": -0.047, "weight_kept_percent": 94, "on_the_dopant_percent": 0.6, "minority_spin_over_majority_eV": 0.025}, "gap_between_the_cell's_filled_and_empty_bands_at_the_k_points_run_eV": 0.716, "conduction_band_at_the_level_that_one_electron_for_each_dopant_would_reach": {"slope_over_the_undoped_band's": 0.98, "with_only_the_seven_nearest_put_down_to_the_array": 0.98, "with_the_array's_own_slowing": 0.98, "weight_kept_percent": 98, "on_the_dopant_percent": 1.1, "mostly_in_its_shell": "d", "on_the_replaced_atom_when_undoped_percent": 0.5}, "scattering_potential_for_electrons_eV_ang3": 47.0, "impurity_bands_in_the_gap": [{"spin": "majority", "mean_eV": 0.56, "range_eV": [0.54, 0.58], "filled_percent": 100, "on_the_dopant_percent": 69, "on_its_neighbours_percent": 13, "can_hold_electrons": 2}, {"spin": "majority", "mean_eV": 1.89, "range_eV": [1.87, 1.92], "filled_percent": 100, "on_the_dopant_percent": 64, "on_its_neighbours_percent": 21, "can_hold_electrons": 1}, {"spin": "majority", "mean_eV": 2.73, "range_eV": [2.63, 2.79], "filled_percent": 0, "on_the_dopant_percent": 71, "on_its_neighbours_percent": 16, "can_hold_electrons": 2}], "dopant's_own_levels": [{"shell": "d", "lies": "in the gap", "spin": "majority", "mean_eV": 0.56, "range_eV": [0.54, 0.58], "filled_percent": 100, "on_the_dopant_percent": 69}, {"shell": "d", "lies": "in the gap", "spin": "majority", "mean_eV": 1.89, "range_eV": [1.87, 1.92], "filled_percent": 100, "on_the_dopant_percent": 64}, {"shell": "d", "lies": "in the gap", "spin": "majority", "mean_eV": 2.73, "range_eV": [2.63, 2.79], "filled_percent": 0, "on_the_dopant_percent": 71}, {"shell": "d", "lies": "in the conduction band", "spin": "minority", "mean_eV": 4.99, "range_eV": [4.74, 5.75], "filled_percent": 0, "on_the_dopant_percent": 65}], "energies_looked_at_eV": [-1.2, 6.6], "notes": ["The cell's own gap is narrower than that between these edges, since other states lie between them."]}, "LAK, a meta-GGA made for gaps and bonding": {"k_mesh": "3×3×3, through Γ", "spin": "It was started with a moment, and the array's moments are all parallel. An edge's level is the two spins' mean.", "outcome": "It gives no free carriers.", "moment_bohr_magnetons": {"cell": 3.0, "in_the_dopant's_sphere": 2.57, "in_its_neighbours'": -0.01}, "undoped_gap_eV": 2.699, "gap_change_eV": 0.069, "conduction_edge": {"shift_eV": 0.023, "weight_kept_percent": 99, "on_the_dopant_percent": 0.4, "minority_spin_over_majority_eV": 0.01}, "valence_edge": {"shift_eV": -0.046, "weight_kept_percent": 93, "on_the_dopant_percent": 0.8, "minority_spin_over_majority_eV": 0.023}, "gap_between_the_cell's_filled_and_empty_bands_at_the_k_points_run_eV": 1.03, "conduction_band_at_the_level_that_one_electron_for_each_dopant_would_reach": {"slope_over_the_undoped_band's": 0.96, "with_only_the_seven_nearest_put_down_to_the_array": 0.96, "with_the_array's_own_slowing": 0.96, "weight_kept_percent": 95, "on_the_dopant_percent": 3.1, "mostly_in_its_shell": "d", "on_the_replaced_atom_when_undoped_percent": 0.5}, "scattering_potential_for_electrons_eV_ang3": 49.0, "impurity_bands_in_the_gap": [{"spin": "majority", "mean_eV": 0.35, "range_eV": [0.31, 0.4], "filled_percent": 100, "on_the_dopant_percent": 65, "on_its_neighbours_percent": 14, "can_hold_electrons": 2}, {"spin": "majority", "mean_eV": 1.71, "range_eV": [1.68, 1.73], "filled_percent": 100, "on_the_dopant_percent": 64, "on_its_neighbours_percent": 21, "can_hold_electrons": 1}], "dopant's_own_levels": [{"shell": "d", "lies": "in the gap", "spin": "majority", "mean_eV": 0.35, "range_eV": [0.31, 0.4], "filled_percent": 100, "on_the_dopant_percent": 65}, {"shell": "d", "lies": "in the gap", "spin": "majority", "mean_eV": 1.71, "range_eV": [1.68, 1.73], "filled_percent": 100, "on_the_dopant_percent": 64}, {"shell": "d", "lies": "in the conduction band", "spin": "majority", "mean_eV": 3.02, "range_eV": [2.92, 3.16], "filled_percent": 0, "on_the_dopant_percent": 72}, {"shell": "d", "lies": "in the conduction band", "spin": "minority", "mean_eV": 4.36, "range_eV": [4.07, 4.96], "filled_percent": 0, "on_the_dopant_percent": 66}], "energies_looked_at_eV": [-1.2, 6.3], "notes": ["The cell's own gap is narrower than that between these edges, since other states lie between them."]}, "no_result": {"HSE06": "It wasn't run in this cell."}, "agreement": "The methods agree on the number of free carriers. At the undoped lattice the gap widens in r²SCAN, TASK and LAK."}, "run_times": ["PBEsol relaxation of a doped cell in VASP, 7 runs (72 atoms): 286 to 777 s each on 16 vCPUs (AMD EPYC, Intel Xeon).", "r²SCAN relaxation of a doped cell in VASP, 7 runs (32 to 144 atoms): 1,165 to 15,943 s each on 32 vCPUs (AMD EPYC, Intel Xeon).", "PBEsol relaxation of a doped cell in VASP, 7 runs (32 atoms): 117 to 265 s each on 8 vCPUs (AMD EPYC).", "r²SCAN relaxation of a doped cell in VASP, 2 runs (32 atoms): 634 to 1,362 s each on 16 vCPUs (AMD EPYC, Intel Xeon).", "r²SCAN bands of the doped cell in VASP (144 atoms): 6,233 s on 32 vCPUs (AMD EPYC).", "r²SCAN bands of the undoped cell in VASP (144 atoms): 2,691 s on 32 vCPUs (AMD EPYC).", "TASK bands of the doped cell in VASP (144 atoms): 6,077 s on 32 vCPUs (Intel Xeon).", "TASK bands of the undoped cell in VASP (144 atoms): 1,520 s on 32 vCPUs (AMD EPYC).", "LAK bands of the doped cell in VASP (144 atoms): 6,991 s on 32 vCPUs (AMD EPYC).", "LAK bands of the undoped cell in VASP (144 atoms): 2,446 s on 32 vCPUs (AMD EPYC).", "r²SCAN stress of the doped cell in VASP (144 atoms): 27,242 s on 32 vCPUs (AMD EPYC).", "r²SCAN stress of the undoped cell in VASP (144 atoms): 1,853 s on 32 vCPUs (AMD EPYC)."]}